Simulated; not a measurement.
{"formula": "Ba2YCu5S6", "space_group": "C2/m", "property": "surface energy and band edges", "of": {"face": "(0 1 0)", "termination": "Ba2YCu5S6, with Ba2YCu5S6 at 2.01 Å beneath it as cut"}, "method": {"name": "r²SCAN on a slab, with HSE06 for the band edges that are marked so", "program": "dft", "known_error": "In our tests on ten faces, ionisation energies were on average 0.4 eV off in HSE06 and 0.8 in r²SCAN, and up to 1.1 and 1.7 too low (MgO), and seven faces' affinities 0.3 and 0.4 eV off on average, and up to 0.9 and 1.2; the surface energy is untested."}, "notes": ["The cut breaks 8.6 Ba–S (3.18 to 3.24 Å), 5.7 Cu–S (2.31 to 2.39 Å) and 2.9 Y–S (2.76 Å) bonds per nm², besides 2.9 Cu–Cu (2.57 Å) and 2.9 Y–Cu (3.27 Å) contacts, for the two new faces together.", "The slab is bare and stoichiometric. A learned potential (PET-OMat) chose its cut and starting positions, from which r²SCAN relaxed it, with its middle held. A reconstruction may have been missed.", "The remaining notes are on the crystal's structure and ground state.", "r²SCAN puts Cu's and Ag's filled d levels too high, so such a compound's gap is typically 0.6 to 1.1 eV too narrow, and can close."], "caution": "Some of these results are doubtful; see the notes after them.", "structure": {"cell": {"a": 13.781, "b": 4.022, "c": 10.189, "beta": 91.82}, "sites": [["Ba", "4i", 0.2597, 0, 0.7712], ["Y", "2a", 0, 0, 0], ["Cu", "2d", 0, 0.5, 0.5], ["Cu", "4i", 0.114, 0, 0.4717], ["Cu", "4i", 0.4697, 0, 0.2486], ["S", "4i", 0.0633, 0, 0.2559], ["S", "4i", 0.3498, 0, 0.427], ["S", "4i", 0.3708, 0, 0.0586]], "relaxed_in": "r²SCAN", "starting_structure": "a guess, made by putting other elements into another crystal's structure, and relaxing or resizing it with learned potentials", "slab": {"atoms": 126, "thickness_A": 18.1, "surface_cell": {"a": 10.19, "b": 13.78, "gamma": 88.2}}}, "values": {"surface_energy_J_per_m2": 0.71, "ionisation_energy_eV": 4.0, "electron_affinity_eV": 2.9, "ionisation_energy_hse06_eV": 4.56, "electron_affinity_hse06_eV": 2.73, "gap_at_face_eV": 1.1, "tensile_surface_stress_averaged_over_directions_N_per_m": 0.7, "outer_atoms_move_out_from_slab_middle_A": {"S": {"least": -0.08, "greatest": 0.24}, "Cu": {"least": -0.6, "greatest": 0.16}, "Ba": 0.02, "Y": -0.34}}, "ground_state": {"method": "r²SCAN", "program": "dft", "energy_above_hull_meV_per_atom": 5, "magnetic_order": "none"}, "notes_on_the_results": {"notes": ["The surface stress isn't converged with thickness: a thinner slab gives 0.5 N/m."]}, "run_times": {"this_property": ["The learned potential PET-OMat, first guess at the structure, which DFT may not use (14 atoms): 9 s on 4 vCPUs (AMD EPYC).", "The learned potential PET-OMat, screening and relaxations of candidate slabs, 4 runs (at most 128 atoms): from 67 s (1 face) to 9.2 min (16 faces) on 16 vCPUs (AMD EPYC), summing to 13 min.", "r²SCAN relaxation in a fixed cell, 6 runs (cell with vacuum): from 24 s (42 atoms, 4 k-points, 5 steps) to 1.9 min (126 atoms, 4 k-points, 8 steps) on 16 vCPUs (AMD EPYC), summing to 5.6 min.", "r²SCAN single point, 10 runs: from 13 s (28 atoms, 21 k-points, cell with vacuum) to 3.4 min (42 atoms, 112 k-points, cell with vacuum) on 16 vCPUs (AMD EPYC), summing to 9.6 min.", "r²SCAN single point, 6 runs: from 11 s (14 atoms, 48 k-points) to 36 s (28 atoms, 8 k-points, cell with vacuum) on 4 vCPUs (AMD EPYC), summing to 2.3 min.", "r²SCAN single point with band energies, 3 runs (cell with vacuum): from 42 s (42 atoms, 21 k-points, bands at 21 k-points) to 3.1 min (126 atoms, 4 k-points, bands at 14 k-points) on 16 vCPUs (AMD EPYC), summing to 5.6 min.", "r²SCAN single point with band energies, 2 runs (14 atoms, bands at 1 k-point): 10 s (24 k-points) and 13 s (60 k-points) on 4 vCPUs (AMD EPYC).", "HSE06 single point with band energies (14 atoms, 60 k-points, bands at 3 k-points): 35 s on 16 vCPUs (AMD EPYC).", "HSE06 single point, 3 runs (cell with vacuum): from 49 s (42 atoms, 3 k-points) to 3.9 min (84 atoms, 2 k-points) on 16 vCPUs (AMD EPYC), summing to 6.0 min.", "Together these used 11 vCPU-hours.", "These runs were for 4 cuts of its faces together."]}}